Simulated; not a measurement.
{"formula": "YMgInS4", "space_group": "Imma", "property": "point defect", "of": {"defect": "Mg vacancy"}, "method": {"name": "r²SCAN supercell at one k-point, searched from several starting structures in PBEsol, corrected for its size, and set against HSE06's band edges", "program": "VASP 6.6.1, with our DFT code for the band edges and the permittivity, and pydefect 0.10.1 for the correction"}, "notes": ["Charges from +4 to −2 were calculated, in a supercell of 56 atoms whose images lie 11.0 Å apart. There, at one mean-value k-point, away from Γ, VASP relaxed 32 defect structures with PBEsol, and then, with r²SCAN, the best at each charge that the defect held. A relaxation stops, often at its first step in the second functional, once it is predicted to gain under 4 meV more in the first or 8 meV in the second, and that gain is counted. One that runs out of steps may have up to 50 meV left. The size correction (after Kumagai and Oba) uses a static permittivity of 12.4 to 12.7 by axis.", "The remaining notes are on the crystal's structure and ground state.", "The gap in r²SCAN is typically 20 to 30% too narrow, by our tests."], "caution": "Some of these results are doubtful; see the notes after them.", "values": {"host_band_gap_eV": 1.72, "stable_charges": [4, 2, 0, -2], "further_charges_may_be_stable": true, "transition_levels": [{"charges": "+4/+2", "above_valence_band_eV": 0.06, "below_conduction_band_eV": 1.66}, {"charges": "+2/0", "above_valence_band_eV": 0.62, "below_conduction_band_eV": 1.1}, {"charges": "0/-2", "above_valence_band_eV": 1.29, "below_conduction_band_eV": 0.43}], "formation_energy_with_fermi_level_at_valence_band_top_eV": {"+4": 0.59, "+3": 0.68, "+2": 0.7, "0": 1.95, "-2": 4.53}, "formation_energy_with_fermi_level_in_mid_gap_eV": 1.95, "growth_for_these_energies": {"favours_the_defect": "most", "chemical_potentials_from_elements_at_0_K_eV": {"Mg": -3.35}, "in_equilibrium_with": ["the phases into which the crystal would decompose, in its place", "elemental S", "solid MgS from the Materials Project"]}, "opposite_growth": {"chemical_potentials_from_elements_at_0_K_eV": {"Mg": -2.19}, "in_equilibrium_with": ["the phases into which the crystal would decompose, in its place", "solid MgS from the Materials Project", "solid MgIn₂S₄ from the Materials Project", "solid InS from the Materials Project"], "adds_to_formation_energy_eV": 1.16}}, "structure": {"cell": {"a": 7.718, "b": 7.772, "c": 10.917}, "sites": [["Y", "4a", 0, 0, 0], ["Mg", "4c", 0.25, 0.25, 0.25], ["In", "4e", 0, 0.25, 0.6317], ["S", "8h", 0, 0.0213, 0.2485], ["S", "8i", 0.2446, 0.25, 0.0089]], "relaxed_in": "r²SCAN", "starting_structure": "a calculated one from the Alexandria database"}, "ground_state": {"method": "r²SCAN", "program": "our DFT code", "energy_above_hull_meV_per_atom": 28, "magnetic_order": "none"}, "notes_on_the_results": {"notes": ["Aligned by the mean electrostatic potential, HSE06's valence-band top lies 0.41 eV below r²SCAN's, and its conduction-band bottom 0.10 eV above r²SCAN's, whose gap is 1.21 eV with the supercell's settings. Unless it is said below, a deep level stays put while those edges move, so its depth changes by that edge's shift.", "The level (+4/+2) takes more than one electron at once, but there the charge +3 lies 0.03 eV higher, so near that a negative U isn't shown. The level (+2/0) takes more than one electron at once, and there the charge +1 lies at most 0.62 eV higher (which is what a free hole adds to the charge of 0), so the size of any negative U isn't known. The level (0/−2) takes more than one electron at once (negative U), and there the charge −1 lies 0.20 eV higher with its hole self-trapped (and its self-interaction taken out).", "At a charge of −2, its 6 nearest S (at first 2.63 Å away) move about 0.1 Å outwards. At a charge of 0, one S atom nearby moves 1.0 Å, and then has 1 S at 2.07 Å, while one other S atom moves 0.9 Å. At a charge of +2, one S atom nearby moves 2.3 Å, into the empty site, and then has 2 S at 2.06 to 2.13 Å. At a charge of +4, one S atom nearby moves 3.1 Å, into the empty site, and then has 3 S at 2.11 to 2.16 Å.", "These energies put the crystal 28 meV per atom above its competing phases of other formulas, which is within the functional's error, so it is taken as level with them, which narrows the chemical potentials' range or fixes them.", "The following capture's numbers are only for information, and aren't settled, since one of its two states is never stable. At a charge of −1 the defect can capture an electron from the conduction-band bottom, which frees 0.63 eV. The atoms then move, by 3.2 amu^½ Å in mass-weighted distance, and give 0.57 eV to phonons, so the emission peaks at 0.06 eV. Of that relaxation, 0.17 eV is the correction for the cell's size, mostly for the ions' polarisation beyond it. The motion and its forces are only those within the cell. By the forces that set off that motion, the phonons' mean energy is 26 meV, and so the Huang–Rhys factor is 22. That makes the band 0.29 eV wide at half its height in the cold, and 0.42 eV at 300 K. The two states' parabolas cross 0.00 eV up, which is the classical barrier to capture without light. Any error in HSE06's gap passes into these energies. This capture is at the level (−1/−2), 1.09 eV above the valence-band top and 0.63 eV below the conduction-band bottom. That isn't among the levels above, since the state at a charge of −1 misses being stable by 0.20 eV where it comes nearest. In that state the hole traps itself. 69% of its orbital is on one S, with 9% on another S nearby. The first S's bond to In, of 2.42 Å, lengthens by 0.11 Å, its bond to Mg, of 2.58 Å, lengthens by 0.14 Å, and its bond to Y, of 2.66 Å, lengthens by 0.19 Å.", "At a charge of 0 at least one starting structure didn't settle, or rearranged the whole cell, and is left out. At a charge of 0 or above, the vacancy's holes can bond the anions around it in many ways. So further starting structures brought those anions together, or moved one towards the empty site. The most promising new structures, if any, were also relaxed in r²SCAN, and count where it finds them clearly lower. A still lower one isn't ruled out. That near the valence-band top, and at so high a charge, (+4/+2) may not lie in the gap at all, given the error of the correction for the cell's size.", "With the Fermi level at the valence-band top, In on Mg's site and a distant vacancy of In together cost 2.5 eV less, so there this vacancy may turn into such a pair.", "With the Fermi level at the valence-band top, the formation energy is 3.44 eV at a charge of −1. By these runs that charge is never stable.", "The size correction reaches 1.6 eV, so the energy at a charge of +4 is less sure. The level (+4/+2) lies inside r²SCAN's own valence band, and would leave the gap if it moved with that edge to HSE06's. At a charge of +4 it has in effect become S on Mg's site beside a vacancy of S. No barrier to that change was calculated, so a plain vacancy may persist, with other levels. Only the nearest neighbours are listed, so longer bonds may be left out."], "on_the_method": {"known_error": "This sort of defect wasn't checked systematically, but donors' levels deeper than 0.1 eV were 0.4 eV from measured ones on average, and anion vacancies' 0.6 eV; formation energies were 0.5 eV off for Schottky and Frenkel pairs, nearly all in halides, and a like calculation of neutral oxygen vacancies was 0.8 eV off."}}, "run_times": {"this_property": ["Our DFT code, r²SCAN single point (14 atoms, 3×3×3 k-mesh): 11 s on 4 vCPUs (Intel Xeon).", "Our DFT code, HSE06 single point (14 atoms, 48 k-points): 53 s on 16 vCPUs (Intel Xeon).", "Our DFT code, r²SCAN single point with band energies (14 atoms, 4×4×4 k-mesh, bands at 4 k-points): 18 s on 4 vCPUs (Intel Xeon).", "Our DFT code, r²SCAN DFPT Γ-point phonons, permittivity and Born charges with their ground state (14 atoms, 4×4×4 k-mesh, 5×5×5 k-mesh for the density and further k-points of its own for the field's response): 68 s on 16 vCPUs (AMD EPYC).", "pydefect, finite-size charge corrections, 34 runs: 2 to 3 s each on 4 vCPUs (Intel Xeon), summing to 69 s.", "Its runs, timed or not, include those on the perfect crystal, and any on an element, but not those behind its hull of competing phases."]}}